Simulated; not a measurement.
{"formula": "Ag2Te", "space_group": "P2_1/m", "property": "relaxed structure and ground state", "method": {"name": "B3LYP", "program": "dft", "in_general": "The crystal is relaxed with density functional theory in a plane-wave PAW code, using B3LYP, a hybrid functional that was fitted to molecules, with a fifth of exact exchange, with spin. DFT starts from a learned potential's guess (PET-MAD or PET-OMat) where that lies near the starting structure, and from the starting structure too where the guess goes far. A few collinear magnetic orders are tried wherever a moment survives, and the relaxation keeps the starting symmetry unless such an order lowers it. All this is at 0 K, for perfectly ordered crystals, without zero-point energy, spin–orbit coupling, a Hubbard U or long-range dispersion forces. Here r²SCAN relaxes each crystal first and searches its magnetic orders. B3LYP then relaxes it again on a coarser k-mesh, and its energy is corrected to the usual mesh by the change that r²SCAN shows between the two. In HSE06, where we tested it, that leaves an error of about 2 meV per atom in an insulator, and up to 20 in a metal. Where both functionals give a crystal no moments and a gap of over 0.15 eV, and r²SCAN shows that the coarser mesh displaces its structure, that is corrected in the same way.", "caveats": ["Spin–orbit coupling, which is left out, may narrow or close this gap. In our tests on 257 tellurides, pooled over methods from PBE and r²SCAN to hybrids and G₀W₀, it took 0.2 eV off the gap in the median, and up to 0.6."]}, "structure": {"cell": {"a": 5.068, "b": 4.963, "c": 7.551, "beta": 105.42}, "sites": [["Ag", "2e", 0.0644, 0.25, 0.1047], ["Ag", "2e", 0.1696, 0.25, 0.5276], ["Te", "2e", 0.7518, 0.25, 0.7141]], "relaxed_in": "B3LYP", "starting_structure": "a measured one from the Crystallography Open Database", "before_relaxation": {"space_group": "P2_1/c", "cell": {"a": 8.058, "b": 4.468, "c": 8.977, "beta": 123.03}, "sites": [["Ag", "4e", 0.0188, 0.1507, 0.1478], ["Ag", "4e", 0.3327, 0.6617, 0.337], ["Te", "4e", 0.2718, 0.1584, 0.5293]]}}, "values": {"volume_Å3_per_atom": 30.52, "density_g_per_cm3": 6.23, "formation_energy_eV_per_atom": -0.177, "band_gap_eV": 0.43, "least_direct_gap_eV": 0.43, "magnetic_order": "none"}, "measured": ["The calculation began from the structure of COD 2001429 (Acta Crystallographica C, 1993, doi:10.1107/S0108270193003294)."], "notes_on_the_results": {"notes": ["Relaxed Ag₂Te: space group P2_1/m, 6 atoms in the primitive cell, 30.52 Å³ per atom, 6.23 g/cm³", "The crystal began in space group P2_1/c with 12 atoms in the primitive cell, and ended within 0.03 Å of this higher symmetry.", "Neighbours: Ag1 has 3 Te (2 at 2.87 and 1 at 2.95 Å) and 3 Ag (2 at 2.92 and 1 at 3.09 Å). Ag2 has 4 Te (1 at 2.84, 1 at 2.91 and 2 at 3.17 Å) and 3 Ag (2 at 2.98 and 1 at 3.09 Å) [AgTe₄, with angles of 91, 103, 121 and 124°]. Te has 7 Ag at 2.84 to 3.17 Å.", "Formation energy: −0.177 eV per atom, from fcc Ag (space group Fm-3m) and trigonal Te (space group P3_121).", "Magnetism: no moments. No lower state with moments came from a search in r²SCAN, or from a start with high spins in B3LYP.", "r²SCAN had relaxed the crystal to 23.05 Å³ per atom.", "Band gap (B3LYP): 0.43 eV, direct, at Γ. Spin–orbit coupling, which is left out, may narrow or close this gap. In our tests on 257 tellurides, pooled over methods from PBE and r²SCAN to hybrids and G₀W₀, it took 0.2 eV off the gap in the median, and up to 0.6. On this structure r²SCAN has no gap."]}, "run_times": {"this_calculation": ["r²SCAN single point, 4 runs: from 11 s (12 atoms, 50 k-points) to 27 s (12 atoms, 32 k-points, spin-polarised) on 4 vCPUs (AMD EPYC), summing to 68 s.", "r²SCAN single point, 4 runs (12 atoms): from 9 s to 26 s (both of those: 120 k-points, spin-polarised, light settings) on 16 vCPUs, summing to 73 s.", "r²SCAN relaxation (12 atoms, 140 k-points, 6 steps): 37 s on 16 vCPUs (AMD EPYC).", "B3LYP single point, 6 runs: from 63 s (6 atoms, 90 k-points) to 8.5 min (12 atoms, 48 k-points, spin-polarised) on 16 vCPUs, summing to 23 min.", "PBEsol+U single point (12 atoms, 12 k-points, spin-polarised): 9 s on 4 vCPUs (AMD EPYC).", "B3LYP relaxation, 2 runs (12 atoms): 8.6 min (50 k-points, 2 steps) and 85 min (48 k-points, 30 steps) on 16 vCPUs (Intel Xeon).", "r²SCAN single point with band energies, 2 runs (6 atoms, 240 k-points): 21 s (bands at 345 k-points) and 47 s (bands at 1,163 k-points) on 16 vCPUs (Intel Xeon).", "r²SCAN single point with band energies, 2 runs (6 atoms, 240 k-points): 19 s (bands at 21 k-points) and 20 s (bands at 20 k-points) on 4 vCPUs.", "B3LYP single point with band energies, 2 runs (6 atoms, 90 k-points): 1.9 min (bands at 3 k-points) and 2.6 min (bands at 5 k-points) on 16 vCPUs.", "Together these used 33 vCPU-hours."]}}